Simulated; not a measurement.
{"formula": "Sr2CaWO6", "space_group": "P2_1/c", "property": "relaxed structure and ground state", "method": {"name": "optB86b-vdW", "program": "VASP 6.6.1", "in_general": "The crystal is relaxed with density functional theory in VASP, a plane-wave PAW code, using optB86b-vdW, a nonlocal van der Waals functional, with spin. DFT starts from a learned potential's guess (PET-MAD or PET-OMat) where that lies near the starting structure, and from the starting structure too where the guess goes far. A few collinear magnetic orders are tried wherever a moment survives, and the relaxation keeps the starting symmetry unless such an order lowers it. All this is at 0 K, for perfectly ordered crystals, without zero-point energy, spin–orbit coupling or a Hubbard U. VASP gives the energies, forces and stresses, and our own optimiser moves the atoms and the cell, with the stress corrected for the finite cutoff."}, "values": {"volume_Å3_per_atom": 13.86, "density_g_per_cm3": 5.93, "formation_energy_eV_per_atom": -3.029, "band_gap_eV": 3.15, "least_direct_gap_eV": 3.2, "magnetic_order": "none"}, "structure": {"cell": {"a": 5.756, "b": 5.879, "c": 10.023, "beta": 125.21}, "sites": [["Sr", "4e", 0.2387, 0.0438, 0.7486], ["Ca", "2a", 0, 0, 0], ["W", "2d", 0.5, 0, 0.5], ["O", "4e", 0.189, 0.1877, 0.459], ["O", "4e", 0.2682, 0.7309, 0.4516], ["O", "4e", 0.3567, 0.0274, 0.2724]], "relaxed_in": "optB86b-vdW", "starting_structure": "a measured one from the Crystallography Open Database", "before_relaxation": {"space_group": "P2_1/c", "cell": {"a": 5.8, "b": 5.813, "c": 10.047, "beta": 125.23}, "sites": [["Sr", "4e", 0.2488, 0.0358, 0.7498], ["Ca", "2a", 0, 0, 0], ["W", "2d", 0.5, 0, 0.5], ["O", "4e", 0.181, 0.169, 0.458], ["O", "4e", 0.299, 0.717, 0.46], ["O", "4e", 0.355, 0.018, 0.276]]}}, "measured": ["Measured at 293 K: a = 5.800 Å, b = 5.813 Å, c = 10.047 Å and β = 125.23° (Madariaga et al., Acta Crystallographica B, 2010; COD 2104688). The relaxed volume is 0.1% larger. In the measured cell, the relaxed fractional coordinates put every atom within 0.17 Å of its measured place."], "notes_on_the_results": {"notes": ["Relaxed Sr₂CaWO₆: space group P2_1/c, 20 atoms in the primitive cell, 13.86 Å³ per atom, 5.93 g/cm³", "Neighbours: Sr has 8 O at 2.49 to 2.91 Å [2 more O at 3.34 to 3.41 Å]. Ca has 6 O (4 at 2.29 and 2 at 2.31 Å) [CaO₆ octahedron]. W has 6 O (4 at 1.93 and 2 at 1.94 Å) [WO₆ octahedron]. O1 has 1 W at 1.93 Å, 1 Ca at 2.29 Å and 3 Sr (1 at 2.52, 1 at 2.78 and 1 at 2.87 Å). O2 has 1 W at 1.94 Å, 1 Ca at 2.31 Å and 3 Sr (1 at 2.53, 1 at 2.75 and 1 at 2.91 Å). O3 has 1 W at 1.93 Å, 1 Ca at 2.29 Å and 2 Sr at 2.49 and 2.59 Å. The shortest Sr–Ca distance is 3.37 Å and Sr–W 3.38 Å.", "DFT ends in this structure both from the starting structure and from a learned potential's guess.", "Formation energy: −3.029 eV per atom, from fcc Sr (space group Fm-3m), fcc Ca (space group Fm-3m), bcc W (space group Im-3m) and O₂ molecules.", "Magnetism: no moments survive from a start with parallel spins.", "Band gap (optB86b-vdW): 3.15 eV, indirect, from a point near k = (0.03, 0.37, 0.17) to Γ. The least direct gap is 3.20 eV, at Γ. Here k is in the reciprocal axes of the conventional cell."]}, "run_times": {"this_calculation": ["VASP, optB86b-vdW single point, 3 runs (20 atoms): from 88 s to 3.8 min (both of those: 24 k-points, spin-polarised, light settings) on 32 vCPUs (AMD EPYC), summing to 7.7 min.", "The learned potential PET-OMat, finite-difference Hessian to precondition DFT's relaxation, 2 runs (20 atoms): 11 to 12 s each on 4 vCPUs (AMD EPYC).", "VASP, optB86b-vdW relaxation, 2 runs (20 atoms): 7.4 min (12 k-points, 6 steps) and 12 min (24 k-points, 3 steps) on 32 vCPUs (AMD EPYC).", "VASP, optB86b-vdW single point with band energies (20 atoms, 36 k-points, bands at 164 k-points): 6.8 min on 32 vCPUs (Intel Xeon).", "Together these used 18 vCPU-hours."]}}